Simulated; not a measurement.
{"formula": "ScRh4CuIn2", "space_group": "P4/mmm", "property": "optical response and colour of a metal", "method": {"name": "r²SCAN", "program": "dft", "known_error": "In our tests on 21 metals, its reflectance near 633 nm missed the measured one by 4 percentage points in the median, but by 19 to 28 in copper, TiN and AuAl₂, and in an earlier test by 38 in VN."}, "notes": ["The spectrum is that of independent particles, without local fields or spin–orbit coupling. The free electrons' damping isn't calculated, but taken as 0.1 eV. The transitions between bands are smeared by 0.1 eV, and their lifetimes, which would smooth peaks and dips, are left out.", "A reflectance is a flat surface's at normal incidence, and the colour is that of its mirror reflection in daylight. They and ε are means over polarisations. The film is free-standing and has that mean ε, and the sunlight is AM1.5G. The sphere is far smaller than the wavelength, and a value for a range is a mean over photon energy.", "The lowest plasmon is taken as the first energy at which ε₁ rises through zero with an ε₂ under 2, or under 5 if that zero is sharp. The strongest peak of energy loss can lie far higher. Over 8 eV ε₁ often grazes zero, so the plasmon can be many eV wide, and another zero could have counted. Its energy hasn't been tested against measurement."], "structure": {"cell": {"a": 4.435, "c": 6.282}, "sites": [["Sc", "1a", 0, 0, 0], ["Rh", "4i", 0, 0.5, 0.2587], ["Cu", "1d", 0.5, 0.5, 0.5], ["In", "1b", 0, 0, 0.5], ["In", "1c", 0.5, 0.5, 0]], "relaxed_in": "r²SCAN", "starting_structure": "a calculated one from the Open Quantum Materials Database"}, "values": {"unscreened_plasma_energy_of_free_electrons_eV": 3.73, "least_unscreened_plasma_energy_over_polarisations_eV": 3.24, "polarisation_of_plasmon_and_onset": "across c", "lowest_plasmon_eV": 12.85, "interband_onset_eV": null, "reflectance_percent": {"450 nm": 50, "550 nm": 55, "633 nm": 55, "650 nm": 55}, "permittivity_at_633_nm": {"ε1": 3.6, "ε2": 25}, "interband_ε2": {"0.5 eV": 44, "0.75 eV": 30, "1 eV": 27, "1.25 eV": 25, "1.5 eV": 25, "2 eV": 25, "3 eV": 13, "5 eV": 8.7}, "colour_CIELAB": {"L*": 79, "a*": -1, "b*": 5, "C*": 5}, "sunlight_absorbed_by_an_opaque_piece_percent": 45, "daylight_through_a_10_nm_film_percent": 20, "width_of_hyperbolic_range_eV": 0.0, "absorption_of_a_small_sphere_in_water_um2_per_um3": {"400 to 700 nm": 14, "700 to 1350 nm": 5.0}, "mean_interband_ε2_from_800_to_2500_nm": 28}, "ground_state": {"method": "r²SCAN", "program": "dft", "energy_above_hull_meV_per_atom": 8, "magnetic_order": "none"}, "notes_on_the_results": {"notes": ["The free electrons' plasma energy is 3.73 eV (3.9 across c and 3.2 along c). The plasmon is given for light polarised across c, where the crystal conducts best. That polarisation's ε₁ first rises through zero at 0.99 eV, but with an ε₂ of 26 that is too damped to count as a plasmon. The lowest zero that is sharp, or has little loss, is the plasmon at 12.85 eV.", "For light polarised across c, the ε₂ of the transitions between bands is already over 1 at 0.3 eV, the lowest energy that is looked at, so no onset is given. A clear window, in which it stays under 1 just above the plasmon, is looked for only where the plasmon lies under 5 eV.", "At 633 nm, depending on the polarisation, it reflects 57% across c and 52% along c, a contrast of 5 points.", "The absorption of a small sphere of it in water has no strong, clear peak between 0.5 and 5 eV, but rises to 61 μm² per μm³ by 5 eV. The sphere's plasmon needs ε₁ near −3.5 and a small ε₂.", "From 2.62 eV to 3.79 eV, ε₁ is negative for one polarisation and positive for another, and that is the widest of several such stretches. But to count as hyperbolic it has to be larger in size than ε₂ in both, and no such range is 0.05 eV wide. Within that stretch it comes nearest at 3.44 eV, where ε is 1.8 + 12i across c and −1.8 + 12i along c."]}, "run_times": {"this_property": ["r²SCAN single point with independent-particle optics (8 atoms, 490 k-points, 245-point k-mesh for the optics, 126 bands, k·p interpolation between the k-points): 54 s on 4 vCPUs (AMD EPYC)."]}}